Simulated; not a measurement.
{"property": "hyperfine couplings of a paramagnetic defect, as ESR and ENDOR would see them", "host": "4H-SiC", "formula": "SiC", "defect": "As on a site of Si next to F on a site of C", "symbol": "As_Si–F_C", "charge": 1, "spin_S": "1/2", "lies_on": "the hexagonal site of Si and the quasi-cubic site of C", "method": "Every coupling is calculated by DFT, and not measured, in the plane-wave PAW program VASP 6.6.1 (a patched build), with the tensors as in Szász, Hornos, Marsman and Gali (Phys. Rev. B 88, 075202). Each is under its method's name: the screened hybrid HSE06; DD-PBE0, an unscreened hybrid with a share of 1/ε∞ = 0.151 of exact exchange (with ε∞ from r²SCAN in our DFT code); the meta-GGA r²SCAN; or the GGA PBEsol. With less exact exchange a trapped carrier tends to spread further. The cell has 160 sites, on r²SCAN's lattice from our DFT code, with the Γ point alone, a cutoff of 400 eV and the PAW files As_GW, C, F and Si_GW. The starting structure and the spin came from an earlier search over sites, shapes and spins, in r²SCAN and HSE06 in our DFT code. HSE06 relaxed it at that spin, aiming at forces under 0.05 eV/Å. Each method was then made self-consistent at that one structure and spin, from HSE06's orbitals. To show the one k-point's error, which is probably smaller in the hybrids, PBEsol was also run on a 2×2×2 Monkhorst–Pack mesh. The contact term includes VASP's perturbative term for the core's polarisation at C and F, which VASP finds with a GGA's potential in every method. It leaves out the frozen core's polarisation at As and Si. The calculation is scalar-relativistic, with no spin–orbit coupling, and so has no g shift and no orbital term. It has no vibrations either. Nuclear spins, moments and abundances are from EasySpin's table, after Stone (IAEA INDC(NDS)-0658 and 0650).", "lab_check": "For nuclei other than transition-metal guests' own, the method passed its check against 73 measured couplings of 45 centres: HSE06's median error in a coupling's size was 7%, with 65 within 30%. DD-PBE0's was 7%, r²SCAN's 10% and PBEsol's 19%. HSE06's median error in 16 measured quadrupole couplings' sizes was 8%, and 58 of 71 centres had the point group of their source's model. Signs weren't checked, and many of the measured values were read from abstracts or from others' tables. Another 8 measured centres have no finished calculation.", "known_error": "In tests in HSE06 on a few centres, the largest coupling of the atom with the most spin changed by up to 7% in a cell twice as large (5 centres, in SiC, AlN, Si₃N₄ and HfO₂), by up to 3% with a higher cutoff and finer grids (9 centres), and by under 1% when relaxed further (10). In the first two of those tests, weaker couplings changed by up to 11% and 6%. All of those were at the Γ point. For five more centres in smaller cells of InGaZnO₄, In₂O₃ and ZnO, three of them at a mean-value point, the higher cutoff and finer grids changed none by over 4%. In narrower gaps the spin reaches further, and the errors are larger: for Se⁺ in Si, in PBEsol, 512 sites on a mesh changed the nearest Si's coupling by about 20%, and a weaker one by over a factor of two. Each PAW file was tested on a few small radicals or free ions, against all-electron X2C in PySCF in the same functional, with the coupling's operator by our own code. Each isotope below has VASP's error in a for the worst test with s-like spin, and for the worst with pure p or d spin, whose a comes from polarisation alone, where there was such a test. Those errors are percentages of the all-electron HSE06 value, and a positive one lies on the side away from zero. With p or d spin, much of r²SCAN's and PBEsol's difference from HSE06 in a is this error in the core's treatment, so b and the atoms' spins compare the functionals more fairly. The field gradients weren't tested in that way. Quadrupole couplings of B, Zn, Ga, Ge and In may be somewhat off. Searching 61 defects again, with three times the random moves, found a lower state at 7 of their 183 stable charges (4%).", "definitions": "Couplings are for H = S·A·I, with the state's whole spin S, and include the sign of the isotope's magnetic moment. The isotropic part a is the contact term. The axial part b is half of the dipolar principal value of largest size, so an axial tensor has a + 2b along its axis and a − b across it. At g = 2, 28.0 MHz splits a line by 1 mT. Vzz is the electric field gradient's principal value of largest size, and η is |Vxx − Vyy|/|Vzz|. In the methods other than HSE06, b and Vzz are from the principal values whose axes lie nearest to HSE06's. An atom's spin is the net spin, in electrons, of all the space that is nearer to it than to any other atom, so a vacancy's is shared among its neighbours. The parts by angular momentum are those within its PAW sphere, which misses much of a diffuse orbital and can take in some of a neighbour's. Places are in Å from the defect's middle. They and the axes are in the Cartesian frame of the primitive cell below. A small v is a vacancy.", "structure_in_HSE06": {"in_words": "One As lies on a 4-fold site of Si, with 3 C at 1.96 to 2.00 Å. One F lies 0.89 Å from a 4-fold site of C, with 2 Si at 1.77 Å. Those two atoms are 2.58 Å apart.", "atoms_as_element_x_y_z_spin": ["As 0.82 0.80 0.59 0.07", "F -0.82 -0.80 -0.59 0.07", "Si -0.68 -0.18 -2.24 0.01", "Si -0.68 -2.12 0.58 0.02", "C 0.91 2.64 -0.05 0.01", "C 0.91 0.82 2.55 0.00", "C 2.47 -0.11 -0.06 0.05", "C -2.25 -1.03 -2.65 0.00", "C -2.24 -2.84 -0.06 0.00", "Si -2.33 0.89 0.66 0.44"]}, "spin_on_all_atoms_by_element": {"HSE06": {"As": 0.07, "C": 0.24, "F": 0.07, "Si": 0.63}, "DD-PBE0": {"As": 0.07, "C": 0.24, "F": 0.07, "Si": 0.62}, "r²SCAN": {"As": 0.06, "C": 0.23, "F": 0.07, "Si": 0.63}, "PBEsol": {"As": 0.08, "C": 0.27, "F": 0.06, "Si": 0.59}, "PBEsol on the mesh": {"As": 0.07, "C": 0.27, "F": 0.06, "Si": 0.59}}, "isotopes": {"⁷⁵As": {"I": "3/2", "γ/2π_MHz/T": 7.315, "Q_barn": 0.314, "natural_abundance_percent": 100.0, "tests_on_radicals": {"with s-like spin": {"all_electron_a_in_HSE06_MHz": 1127, "VASP's_error_percent": {"HSE06": 2, "r²SCAN": -3, "PBEsol": 3}}, "with pure p spin": {"all_electron_a_in_HSE06_MHz": -25.0, "VASP's_error_percent": {"HSE06": 43, "r²SCAN": 218, "PBEsol": -30}}, "VASP's_error_in_b_in_HSE06_percent": 1}}, "¹⁹F": {"I": "1/2", "γ/2π_MHz/T": 40.078, "natural_abundance_percent": 100.0, "tests_on_radicals": {"with s-like spin": {"all_electron_a_in_HSE06_MHz": 999, "VASP's_error_percent": {"HSE06": -1, "r²SCAN": 7, "PBEsol": 0}}, "with pure p spin": {"all_electron_a_in_HSE06_MHz": 153, "VASP's_error_percent": {"HSE06": 32, "r²SCAN": 205, "PBEsol": 59}}, "VASP's_error_in_b_in_HSE06_percent": 1}}, "²⁹Si": {"I": "1/2", "γ/2π_MHz/T": -8.465, "natural_abundance_percent": 4.6832, "tests_on_radicals": {"with s-like spin": {"all_electron_a_in_HSE06_MHz": -416, "VASP's_error_percent": {"HSE06": 1, "r²SCAN": -5, "PBEsol": 2}}, "with pure p spin": {"all_electron_a_in_HSE06_MHz": -145, "VASP's_error_percent": {"HSE06": 3, "r²SCAN": -15, "PBEsol": 8}}, "VASP's_error_in_b_in_HSE06_percent": -1}}, "¹³C": {"I": "1/2", "γ/2π_MHz/T": 10.708, "natural_abundance_percent": 1.07, "tests_on_radicals": {"with s-like spin": {"all_electron_a_in_HSE06_MHz": 288, "VASP's_error_percent": {"HSE06": 1, "r²SCAN": 9, "PBEsol": 5}}, "with pure p spin": {"all_electron_a_in_HSE06_MHz": 83.2, "VASP's_error_percent": {"HSE06": 5, "r²SCAN": 40, "PBEsol": 19}}, "VASP's_error_in_b_in_HSE06_percent": 3}}}, "about_the_shells": "No symmetry was imposed on the runs. The approximate point group has those of the crystal's operations that keep the nearby atoms within 0.07 Å (0.2 Å in a flexible network, if its bonds match), and the main spins and their couplings within 15%, in HSE06 or on a mesh if one was run. Spins and tensors are averaged over it, since the supercell and its k-point often have less symmetry than the defect. Where they split like nuclei by more than that, the group found is too low. A shell is the nuclei of one element that lie about as far from the defect's middle and whose principal values match within about 5% of the largest, by symmetry or by chance. Its values are their mean, and its place, neighbours and axis are those of one of them. Only the defect's own atoms, those with the most spin and the most strongly coupled are given, and none that lies nearly as close to the defect's image in the next cell. The values are for one frozen structure, whose spin can be gathered on fewer atoms than ESR finds. A real centre that hops or tunnels between like distortions shows their average, and one on another of the host's sites may differ.", "approximate_point_group": "C1", "shells": [{"nucleus": "⁷⁵As", "count": 1, "role": "the defect's own", "place_Å": "0.82 0.80 0.59", "from_the_nearest_atom_with_the_most_spin_Å": 3.16, "neighbours": "3 C at 1.96 to 2.00 Å", "spin_on_each_atom": {"HSE06": 0.067, "DD-PBE0": 0.069, "r²SCAN": 0.064, "PBEsol": 0.076, "PBEsol on the mesh": 0.073}, "spin_in_its_sphere_in_HSE06": {"s": 0.032, "p": 0.018, "d": 0.002}, "isotropic_a_MHz": {"HSE06": 794, "DD-PBE0": 815, "r²SCAN": 816, "PBEsol": 861, "PBEsol on the mesh": 733}, "axial_b_MHz": {"HSE06": 22.8, "DD-PBE0": 21.7, "r²SCAN": 23.0, "PBEsol": 20.0, "PBEsol on the mesh": 19.8}, "principal_values_in_HSE06_MHz": [839, 783, 759], "axis_of_b_in_HSE06": "0.45 0.66 0.60", "quadrupole_coupling_eQVzz/h_MHz": {"HSE06": -173, "DD-PBE0": -165, "r²SCAN": -171, "PBEsol": -144, "PBEsol on the mesh": -150}, "η_in_HSE06": 0.1}, {"nucleus": "¹⁹F", "count": 1, "role": "the defect's own", "place_Å": "-0.82 -0.80 -0.59", "from_the_nearest_atom_with_the_most_spin_Å": 2.59, "neighbours": "2 Si at 1.77 Å", "spin_on_each_atom": {"HSE06": 0.068, "DD-PBE0": 0.066, "r²SCAN": 0.067, "PBEsol": 0.059, "PBEsol on the mesh": 0.062}, "spin_in_its_sphere_in_HSE06": {"s": 0.004, "p": 0.015}, "isotropic_a_MHz": {"HSE06": 397, "DD-PBE0": 396, "r²SCAN": 409, "PBEsol": 392, "PBEsol on the mesh": 338}, "core's_part_of_a_in_HSE06_MHz": -19.6, "axial_b_MHz": {"HSE06": 38.3, "DD-PBE0": 36.2, "r²SCAN": 38.5, "PBEsol": 30.0, "PBEsol on the mesh": 38.0}, "principal_values_in_HSE06_MHz": [474, 365, 353], "axis_of_b_in_HSE06": "0.81 -0.38 -0.45"}, {"nucleus": "²⁹Si", "count": 1, "role": "the one with the most spin in HSE06", "place_Å": "-2.33 0.89 0.66", "neighbours": "3 C at 1.86 to 1.88 Å", "spin_on_each_atom": {"HSE06": 0.437, "DD-PBE0": 0.414, "r²SCAN": 0.441, "PBEsol": 0.345, "PBEsol on the mesh": 0.362}, "spin_in_its_sphere_in_HSE06": {"s": 0.047, "p": 0.183}, "isotropic_a_MHz": {"HSE06": -408, "DD-PBE0": -376, "r²SCAN": -452, "PBEsol": -305, "PBEsol on the mesh": -313}, "axial_b_MHz": {"HSE06": -60.5, "DD-PBE0": -57.7, "r²SCAN": -60.6, "PBEsol": -48.5, "PBEsol on the mesh": -51.0}, "principal_values_in_HSE06_MHz": [-529, -348, -347], "axis_of_b_in_HSE06": "0.82 -0.47 -0.33"}, {"nucleus": "¹³C", "count": 1, "place_Å": "2.47 -0.11 -0.06", "from_the_nearest_atom_with_the_most_spin_Å": 4.96, "neighbours": "3 Si at 1.87 to 1.89 Å and 1 As at 2.00 Å", "spin_on_each_atom": {"HSE06": 0.051, "DD-PBE0": 0.051, "r²SCAN": 0.056, "PBEsol": 0.051, "PBEsol on the mesh": 0.049}, "spin_in_its_sphere_in_HSE06": {"s": 0.006, "p": 0.025}, "isotropic_a_MHz": {"HSE06": 40.3, "DD-PBE0": 40.6, "r²SCAN": 47.8, "PBEsol": 41.6, "PBEsol on the mesh": 40.5}, "core's_part_of_a_in_HSE06_MHz": -4.38, "axial_b_MHz": {"HSE06": 4.42, "DD-PBE0": 4.47, "r²SCAN": 4.94, "PBEsol": 4.46, "PBEsol on the mesh": 4.22}, "principal_values_in_HSE06_MHz": [49.2, 35.9, 35.8], "axis_of_b_in_HSE06": "0.96 -0.20 -0.17"}, {"nucleus": "²⁹Si", "count": 1, "place_Å": "-3.75 3.47 0.58", "from_the_nearest_atom_with_the_most_spin_Å": 2.94, "neighbours": "4 C at 1.88 to 1.89 Å", "spin_on_each_atom": {"HSE06": 0.027, "DD-PBE0": 0.027, "r²SCAN": 0.026, "PBEsol": 0.027, "PBEsol on the mesh": 0.026}, "spin_in_its_sphere_in_HSE06": {"s": 0.004, "p": 0.005, "d": 0.005}, "isotropic_a_MHz": {"HSE06": -38.9, "DD-PBE0": -38.4, "r²SCAN": -40.5, "PBEsol": -36.3, "PBEsol on the mesh": -32.7}, "axial_b_MHz": {"HSE06": -2.12, "DD-PBE0": -2.03, "r²SCAN": -2.25, "PBEsol": -1.73, "PBEsol on the mesh": -1.84}, "principal_values_in_HSE06_MHz": [-43.2, -37.4, -36.2], "axis_of_b_in_HSE06": "0.90 -0.01 -0.43"}, {"nucleus": "²⁹Si", "count": 1, "place_Å": "-5.29 0.78 0.57", "from_the_nearest_atom_with_the_most_spin_Å": 2.96, "neighbours": "4 C at 1.88 to 1.90 Å", "spin_on_each_atom": {"HSE06": 0.025, "DD-PBE0": 0.026, "r²SCAN": 0.024, "PBEsol": 0.026, "PBEsol on the mesh": 0.027}, "spin_in_its_sphere_in_HSE06": {"s": 0.003, "p": 0.004, "d": 0.006}, "isotropic_a_MHz": {"HSE06": -27.4, "DD-PBE0": -26.3, "r²SCAN": -28.1, "PBEsol": -22.9, "PBEsol on the mesh": -28.0}, "axial_b_MHz": {"HSE06": -1.97, "DD-PBE0": -1.89, "r²SCAN": -2.09, "PBEsol": -1.61, "PBEsol on the mesh": -1.65}, "principal_values_in_HSE06_MHz": [-31.4, -26.0, -24.9], "axis_of_b_in_HSE06": "-0.38 0.82 0.42"}, {"nucleus": "²⁹Si", "count": 1, "place_Å": "-0.67 -0.08 3.09", "from_the_nearest_atom_with_the_most_spin_Å": 3.11, "neighbours": "4 C at 1.88 to 1.90 Å", "spin_on_each_atom": {"HSE06": 0.011, "DD-PBE0": 0.011, "r²SCAN": 0.011, "PBEsol": 0.011, "PBEsol on the mesh": 0.012}, "spin_in_its_sphere_in_HSE06": {"s": 0.003, "p": 0.006}, "isotropic_a_MHz": {"HSE06": -26.5, "DD-PBE0": -26.9, "r²SCAN": -28.5, "PBEsol": -27.5, "PBEsol on the mesh": -23.9}, "axial_b_MHz": {"HSE06": -2.03, "DD-PBE0": -2.0, "r²SCAN": -1.94, "PBEsol": -1.94, "PBEsol on the mesh": -2.07}, "principal_values_in_HSE06_MHz": [-30.6, -24.7, -24.2], "axis_of_b_in_HSE06": "0.97 -0.08 0.22"}, {"nucleus": "¹³C", "count": 1, "place_Å": "-3.74 5.23 -0.06", "from_the_nearest_atom_with_the_most_spin_Å": 4.62, "neighbours": "4 Si at 1.87 to 1.89 Å", "spin_on_each_atom": {"HSE06": 0.013, "DD-PBE0": 0.013, "r²SCAN": 0.013, "PBEsol": 0.014, "PBEsol on the mesh": 0.015}, "spin_in_its_sphere_in_HSE06": {"s": 0.003, "p": 0.005}, "isotropic_a_MHz": {"HSE06": 21.5, "DD-PBE0": 22.7, "r²SCAN": 22.7, "PBEsol": 26.2, "PBEsol on the mesh": 21.1}, "core's_part_of_a_in_HSE06_MHz": -0.47, "axial_b_MHz": {"HSE06": 1.07, "DD-PBE0": 1.04, "r²SCAN": 1.07, "PBEsol": 0.94, "PBEsol on the mesh": 1.14}, "principal_values_in_HSE06_MHz": [23.7, 20.5, 20.4], "axis_of_b_in_HSE06": "-0.12 0.95 -0.29"}], "agreement_between_methods": {"about": "Each is against HSE06. The overlap is 1 − Σ|s − s′|/Σ(|s| + |s′|) over all atoms, and is 1 where their spins are the same. The counts and the mean are over the shells above that have a principal value of 5 MHz or more in HSE06, and the mean is of the changes' sizes, in the principal value whose axis lies nearest to that of HSE06's largest.", "DD-PBE0": {"overlap_of_the_atoms'_spins": 0.97, "shells_with_the_same_sign_of_a": "8 of 8", "same_strongest_shell": true, "mean_change_in_the_largest_principal_value_percent": 3}, "r²SCAN": {"overlap_of_the_atoms'_spins": 0.98, "shells_with_the_same_sign_of_a": "8 of 8", "same_strongest_shell": true, "mean_change_in_the_largest_principal_value_percent": 6}, "PBEsol": {"overlap_of_the_atoms'_spins": 0.89, "shells_with_the_same_sign_of_a": "8 of 8", "same_strongest_shell": true, "mean_change_in_the_largest_principal_value_percent": 11}}, "host_crystal": {"space_group": "P6_3mc", "primitive_cell_Å": ["3.0779 0.0000 0.0000", "-1.5390 2.6655 0.0000", "0.0000 0.0000 10.0772"], "supercell_matrix": [[0, 4, 0], [2, -1, -1], [-5, -2, 0]], "nearest_image_Å": 12.3}, "run_times": ["a rough start in PBEsol or PBEsol+U, an HSE06 relaxation, and the couplings in HSE06 and then in the three other methods, and in PBEsol on a mesh, in VASP (160 atoms): 3,077 s on 16 vCPUs (Intel Xeon)."]}